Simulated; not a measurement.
{"formula": "HfTiCSb", "space_group": "P6_3mc", "property": "Bader charges", "method": {"name": "r²SCAN, with Bader's analysis of the density", "program": "our DFT code", "known_error": "In our tests on over 100 crystals, our DFT code's and VASP's mean charges of an element differed by 0.01 e in the median, and by about 0.3 e at most, in perchlorates, where our DFT code's match a calculation with all the electrons."}, "notes": ["A Bader charge is not an oxidation state: in a salt it's usually smaller, and in an alloy it also counts how the atoms share the space.", "Our own script averages the atoms' charges, and gives any maximum of the density on a bond between two like atoms of a non-metal or metalloid to those atoms.", "Electrons between the atoms, as in an electride, count as an atom's unless the density has a maximum there.", "The values leave out spin–orbit coupling."], "values": {"mean_charges_e": {"Hf": 1.68, "Ti": 1.51, "C": -2.18, "Sb": -1.0}, "mean_basin_volumes_Å3": {"Hf": 13.3, "Ti": 9.8, "C": 14.5, "Sb": 26.9}}, "structure": {"cell": {"a": 3.337, "c": 13.393}, "sites": [["Hf", "2b", "1/3", "2/3", 0], ["Ti", "2b", "1/3", "2/3", 0.3299], ["C", "2a", 0, 0, 0.41], ["Sb", "2b", "1/3", "2/3", 0.6714]], "relaxed_in": "r²SCAN", "starting_structure": "a calculated one from the Open Quantum Materials Database"}, "ground_state": {"method": "r²SCAN", "program": "our DFT code", "energy_above_hull_meV_per_atom": 39, "magnetic_order": "none"}, "run_times": {"this_property": ["Our DFT code, r²SCAN single point with Bader charges (8 atoms, 900 k-points): 36 s on 4 vCPUs (AMD EPYC)."]}}